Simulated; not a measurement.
{"formula": "TiSi", "space_group": "Pnma", "property": "dilute substitutional solute", "of": {"solute": "Bi"}, "method": {"name": "r²SCAN supercell, relaxed in a fixed cell and corrected for its strain", "program": "dft", "known_error": "In pure non-magnetic metals, plain r²SCAN missed 22 measured heats of solution by 0.13 eV on average and up to 0.5, 32 changes of volume by 0.6 Å³ and up to 3.8, with transition metals' the worst, and 18 bindings with a vacancy by 0.07 eV and up to 0.2, and all three heats at saturation were 0.3 to 0.7 eV too high; no compound was checked."}, "notes": ["One atom of Bi took the place of one of Si or Ti in a supercell of 64 atoms that repeats every 10.0 Å, and the atoms were relaxed in the fixed cell. Each of two unlike sites was calculated.", "No site between the atoms was calculated. Each relaxation kept its starting symmetry, so a lower form with less would have been missed. Zero-point motion and the entropy of vibrations are left out."], "structure": {"cell": {"a": 6.508, "b": 3.631, "c": 4.99}, "sites": [["Ti", "4c", 0.1759, 0.25, 0.1284], ["Si", "4c", 0.044, 0.25, 0.6448]], "relaxed_in": "r²SCAN", "starting_structure": "a calculated one from the Materials Project"}, "values": {"replaces": "Si", "heat_of_solution_from_its_element_eV": 2.84, "chemical_potential_of_the_replaced_atom_for_that_heat_from_its_element_eV": -0.59, "heat_of_solution_at_saturation_eV": 2.84, "change_of_volume_Å3_per_solute_atom": 14.5}, "ground_state": {"method": "r²SCAN", "program": "dft", "energy_above_hull_meV_per_atom": 0, "magnetic_order": "none"}, "notes_on_the_results": {"notes": ["Its heat of solution on Si is 2.84 eV, counted from rhombohedral Bi (space group R-3m). That is for the growth of the host that favours the solute most, with a chemical potential, counted from the element at 0 K, of −0.59 eV for Si, in equilibrium with solid Ti₅Si₄ from the Materials Project. It would be 4.56 eV on Ti, in the growth that favours each. None of the compounds of Bi that were calculated would form first in that growth, so the heat at saturation is the same. The higher that is, the less dissolves.", "Relaxing moves the nearest atoms: 2 Si by 0.14 Å outwards on average; 7 Ti by 0.02 to 0.24 Å outwards. By the cell's stress and the host's bulk modulus, each atom of Bi would swell the crystal by 14.5 Å³, or 99% of a mean atom's volume. For the fixed cell's strain, 0.07 eV has been taken off its energy there. For so large a misfit, larger cells changed the heats by up to 0.2 eV in our tests. No moment was put on the solute."]}, "run_times": {"this_property": ["Choice of a supercell: 2 s on 16 vCPUs (Intel Xeon).", "r²SCAN single point, 3 runs (8 atoms, 1,152 k-points): 18 to 19 s each on 4 vCPUs (AMD EPYC), summing to 55 s.", "r²SCAN single point, 4 runs (64 atoms): from 77 s (3×3×3 k-mesh, spin-polarised) to 2.4 min (144 k-points) on 16 vCPUs (AMD EPYC), summing to 7.4 min.", "r²SCAN relaxation in a fixed cell, 4 runs (64 atoms, 3×3×3 k-mesh): from 46 s (4 steps) to 66 s (6 steps) on 16 vCPUs, summing to 3.6 min.", "Together these used 3.0 vCPU-hours.", "Its runs, timed or not, include those on the perfect crystal, but not any shared ones behind its elements' energies and its competing phases."]}}